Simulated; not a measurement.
{"formula": "KC8", "space_group": "Fddd", "property": "Seebeck coefficient against doping and temperature", "of": {"carriers": "holes"}, "method": {"name": "Boltzmann equation at a constant relaxation time, on HSE06's bands with spin–orbit coupling, as our own script fitted them to its levels and r²SCAN's", "program": "The DFT code and BoltzTraP2 26.3.1", "known_error": "In our tests on five undoped semimetals at 300 K, it had the wrong sign in two, and missed the measured coefficients by 8 to 79 μV/K, while it gave another, Fe₂VAl, a false gap of about 1 eV. In later tests with the DFT code on ScAs and WSi₂, whose bands overlap by over 1 eV, it had the right signs, and missed their small coefficients by up to 7 μV/K. Our only test on a doped crystal whose bands overlap by over 0.1 eV in r²SCAN was Cu₃SbSe₄, which is really a semiconductor, and there it missed measured coefficients by up to 370 μV/K."}, "notes": ["Each mass is that of one parabolic band with as many holes and the same conductivity or Seebeck coefficient. Those are of the holes alone, and count the undoped crystal's own among them. The Seebeck mass is null where no such band was found.", "While one sign of carrier conducts, the coefficient depends on how the relaxation time changes with energy, and not on its length. The second set of values has scattering in proportion to the density of states, which in doped crystals missed measurements by more, nearly always falling short, and sometimes had the wrong sign. Among undoped semimetals it had the measured sign in CoSi, NbP, NbAs, TaAs and ScAs, but on r²SCAN's bands not in Fe₂VAl.", "Doping only moves the Fermi level in the static crystal's bands, which is crude at 10²¹ per cm³. Phonon drag and polarons are left out, and whether the crystal can be so doped or so heated isn't calculated."], "caution": "Some of these results are doubtful; see the notes after them.", "structure": {"origin_choice": 2, "cell": {"a": 4.952, "b": 8.578, "c": 21.233}, "sites": [["K", "8a", 0.125, 0.125, 0.125], ["C", "32h", 0.1249, 0.2917, 0.5012], ["C", "32h", 0.1248, 0.2917, 1]], "relaxed_in": "r²SCAN", "starting_structure": "a calculated one from the Materials Project"}, "values": {"seebeck_coefficient_microvolt_per_K": null}, "ground_state": {"method": "r²SCAN", "program": "dft", "energy_above_hull_meV_per_atom": 0, "magnetic_order": "none"}, "notes_on_the_results": {"notes": ["The interpolation misses further points by about 20 meV, which is more than our check allows. So the figures are only a guide, and aren't counted as this crystal's values.", "The bands are r²SCAN's, corrected by a fit to HSE06's own levels at 46 k-points. Near the edges the fit misses a point that is left out of it by about 8 meV, on average.", "The bands have an overlap of 3.24 eV, against an overlap of 2.92 eV in r²SCAN with spin–orbit coupling. A narrow gap or an overlap can change much with the method, and these results with it. HSE06 was made self-consistent on a thin k-mesh, which can widen a narrow gap by about 0.05 eV.", "Within 0.3 eV of their top, the valence bands have maxima at the zone-boundary point k = (0, 1, 1) (one valley) and at the zone-boundary point k = (0.5, 0.5, 0.5) (2 valleys, 0.06 eV lower). Here k is in the reciprocal axes of the conventional cell. Valleys with a barrier of under 15 meV between them count as one.", "BoltzTraP2 interpolated the bands from 829 k-points that symmetry leaves distinct, and misses further points in and around the overlap by about 20 meV.", "If the real crystal has a gap, even HSE06 may leave it too narrow or closed, since the structure was relaxed without one, which can move the bonds that set it.", "The undoped crystal's own electrons and holes change the coefficient by 10 μV/K or more up to 10²¹ per cm³ at 300 K, up to 10²¹ at 600 K and up to 10²¹ at 900 K, and the second set's often at heavier doping and lower temperature too. Those values, of which some even have their sign reversed, hang on the overlap, and on giving electrons and holes the same relaxation time.", "The undoped values hang on the overlap, and the coefficient above all on the assumption that electrons and holes have the same relaxation time. At 300 K the two sets disagree even in its sign, so the bands alone don't settle it.", "The values without an axis are for grains of all orientations side by side. It can conduct under 5% as well along c as it does at best, so the coefficient there is of little use, and a few carriers of the other sign can set it.", "No doping that was calculated gives the coefficient the carriers' own sign, so they have no power factor."]}, "run_times": {"this_property": ["r²SCAN+SOC single point with band energies, 10 runs (18 atoms, 240 k-points): from 16 s (bands at 16 k-points) to 71 s (bands at 128 k-points) on 16 vCPUs, summing to 6.9 min.", "Gaussian-process model of a hybrid's correction to the bands, 3 runs: 1 to 2 s each on 4 vCPUs (AMD EPYC), summing to 4 s.", "HSE06+SOC single point with band energies, 2 runs (18 atoms, 24 k-points, light settings): 63 s (bands at 20 k-points) and 74 s (bands at 16 k-points) on 16 vCPUs (AMD EPYC).", "BoltzTraP2, band interpolation and Boltzmann transport (18 atoms, 10 bands, 829 irreducible k-points): 44 s on 4 vCPUs (AMD EPYC).", "BoltzTraP2, band interpolation and search for valleys (18 atoms, 10 bands, 829 irreducible k-points): 33 s on 4 vCPUs (AMD EPYC).", "Together these used 2.5 vCPU-hours."]}}